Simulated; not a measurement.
{"step": "Hf(N(CH3)2)3Cp(NH)* → Hf(N(CH3)2)2Cp(NH)* + N(CH3)2*", "abbreviations": {"Cp": "cyclopentadienyl, C5H5"}, "face": "HfN(100)", "about": "Part of a network of reactions for the thermal atomic layer deposition of HfN on itself. The slab was cut from the crystal at rev-vdW-DF2's lattice (a = 4.529 Å), and is 6.9 Å thick, with its lowest 50% of atoms held and Hf and N outermost. In rev-vdW-DF2 it had the lowest surface energy of 6 endings with the film's own formula, of 6 low-index faces that aren't polar, each in its smallest cell. In rev-vdW-DF2's tests of this slab with Cl, CO and an adatom, a finer k-mesh than the energies' moved an energy of adsorption by up to 0.02 eV (1.1%), a wider cell (where the site was the same) by 0.01 eV (0.6%), and more held layers by 0.07 eV (3.0%), where the percentages are of those energies' mean size. Its low work function can bring the program's warning of density in the vacuum, but 7.5 Å more vacuum moved the energies of NH₃, NH₂ and Br by at most 0.001 eV (0.1% of their binding). Vibrations are taken on a rigid slab, so by the reduced mass the stretch of a bond to one of its N, other than H's, can be a quarter or more too low.", "method": "Plane-wave PAW DFT in our DFT code. rev-vdW-DF2 made the structures and vibrations, from starts that learned potentials proposed, and r²SCAN+rVV10, optB88-vdW and RPBE are single points on those structures. optB88-vdW is close kin to rev-vdW-DF2, so their agreement shows little, and RPBE has no dispersion, so it binds large fragments too weakly. A star marks what is adsorbed. Each fragment is alone in its cell on a clean face, where a film that grows is crowded and rough. Energies are electronic, with no zero-point energy unless they say so. The slab is Hf60N60, with its lowest 60 atoms held, in a cell of 1.54 nm² by 25 Å, with a dipole correction. Its k-mesh is 2×2 shifted for structures and 3×3 shifted for energies, which are extrapolated from a Gaussian smearing of 0.2 eV. Each energy had a search for lower electronic states. rev-vdW-DF2's also tested for a magnet, and the other methods have spin only where it found one. Wavenumbers are with the slab held still, so by the reduced mass the stretch of a bond to one of its atoms is too low, by up to about half where that atom is much the lighter. Reactants and products are each at their lowest found, and apart, from runs that aren't among those timed here. Atoms count as bonded within 1.22 times the sum of their covalent radii plus 0.1 Å, and hollows of different stacking aren't told apart.", "search": "The learned potential PET-MAD began 18 scans and 40 guesses with the bonds half made, and refined the lowest, which it also tried at 24 other places. Another learned potential climbed from 32 copies of the lowest tops. DFT tried 1 of the lowest paths, and a lower one may exist. Moves between sites and conformers are taken to be faster than the step. One calculator jumped between all these structures, which is the likely cause of any warning on its trajectory's energy.", "known_errors": ["Against 15 barriers of small molecules on Ru, Rh, Ir and NiAl, derived from measurements (three are those of functionals that match molecular beams, one of them RPBE), the mean absolute error was 0.41 eV (46% of the mean size) in rev-vdW-DF2, 0.50 (55%) in r²SCAN+rVV10, 0.35 (39%) in optB88-vdW and 0.16 (18%) in RPBE. On average rev-vdW-DF2 put the 7 from the gas 0.56 eV (77%) too low, the 5 splittings on the surface 0.29 eV (31%) too low and the 3 recombinations 0.28 eV (22%) too high. In rev-vdW-DF2, 29 differences between them of over 0.2 eV (0.87 on average) were 58% off, and 86% had the right sign. So rev-vdW-DF2 missed our pass mark (0.2 eV and 25%, with differences under 50% off and 85% right in sign). RPBE met it. Trends between faces are barely tested. No measured case had a halogen, a precursor or a large ligand, or was on Mo or a silicide.", "In all 26 whole reactions that were checked against tabulated enthalpies (of metal halides, carbonyls and RuO₄), all four methods put the way from the gaseous precursor to the film too far uphill, by a mean 1.6 to 1.9 eV a molecule (47% to 57% of the mean size). Their spread doesn't show this error, and how it's shared among the steps is unknown.", "A random 162 steps were searched again on PET-MAD alone, about three times as hard and from another seed. In rev-vdW-DF2 its top was over 0.1 eV lower (about 14% of a typical barrier) in 24, and that much higher in 11. Only 10 of the lower ones were converged saddles that lead to the products, and those were at most 0.5 eV lower.", "As a test of the program alone, VASP made r²SCAN+rVV10 single points on the same structures for 1099 steps of smaller fragments without spin. Its barriers differed from our DFT code's by a mean 0.004 eV (0.6% of their mean size), and by at most 0.03."], "outcome": "The top is a saddle that was converged on DFT's forces, with a negative curvature along its mode. DFT relaxations from its two sides gave the structures before and after it. Those could stop at 0.05 eV/Å, so either may be a shelf and no true minimum.", "top_above_the_reactants_eV": {"rev-vdW-DF2": 0.47, "r²SCAN+rVV10": 0.51, "optB88-vdW": 0.47, "RPBE": 0.36, "range": "0.15 eV, 33% of their mean size (0.04 eV without RPBE)"}, "reaction_energy_eV": {"rev-vdW-DF2": -0.35, "r²SCAN+rVV10": -0.37, "optB88-vdW": -0.35, "RPBE": -0.87, "range": "0.52 eV, 107% of their mean size (0.02 eV without RPBE)", "signs": "agree"}, "rates": {"about": "By transition-state theory, at kT/h over the highest in free energy of the top and the two sides, with no tunnelling, diffusion or count of equivalent paths. Where two fragments meet, a constant is per site, and is to be multiplied by both coverages. The adsorbate's atoms vibrate harmonically on a rigid slab, with imaginary modes and those under 50 cm⁻¹ raised to that, which understates the entropy of what is loosely bound.", "°C": [200, 300, 400], "forward": {"rev-vdW-DF2_zero_point_change_to_the_top_eV": -0.05, "rev-vdW-DF2_prefactor_over_the_top_at_300_°C_per_s": "8.0e+12", "log10_rate_constant_per_s": {"rev-vdW-DF2": [8.4, 9.3, 9.8], "r²SCAN+rVV10": [7.9, 8.8, 9.5], "optB88-vdW": [8.5, 9.3, 9.8], "RPBE": [9.6, 10.2, 10.6], "range": [1.7, 1.4, 1.1], "range_without_RPBE": [0.6, 0.5, 0.3]}}, "backward": {"rev-vdW-DF2_zero_point_change_to_the_top_eV": 0.02, "rev-vdW-DF2_prefactor_over_the_top_at_300_°C_per_s": "3.4e+11", "log10_rate_constant_per_s": {"rev-vdW-DF2": [2.7, 4.2, 5.3], "r²SCAN+rVV10": [1.9, 3.6, 4.8], "optB88-vdW": [2.6, 4.2, 5.3], "RPBE": [-1.7, 0.6, 2.2], "range": [4.4, 3.6, 3.1], "range_without_RPBE": [0.8, 0.6, 0.5]}}}, "in_rev-vdW-DF2": {"apart": {"Hf(N(CH3)2)3Cp(NH)*": "Hf to 4 Hf and 1 N; N to 1 Hf (×4)", "Hf(N(CH3)2)2Cp(NH)*": "Hf to 4 Hf and 1 N; N to 1 Hf (×3)", "N(CH3)2*": "N to 1 Hf"}, "along_the_path": {"before": {"eV_against_the_top_on_the_structures_mesh": -0.45, "parting_Hf1–N24_Å": 2.8, "bonded": "Hf to 4 Hf and 1 N; N to 1 Hf (×4)"}, "top": {"eV_against_the_top_on_the_structures_mesh": 0.0, "parting_Hf1–N24_Å": 3.78, "bonded": "Hf to 4 Hf and 1 N; N to 1 Hf (×3); N to 2 Hf"}, "after": {"eV_against_the_top_on_the_structures_mesh": -0.64, "parting_Hf1–N24_Å": 5.18, "bonded": "Hf to 4 Hf and 1 N; N to 1 Hf (×4)"}}, "at_the_top": {"bonds_to_the_slab_Å": {"Hf1–N(s)": [2.41], "Hf1–Hf(s)": [3.31, 3.37, 3.53, 3.67], "N6–Hf(s)": [2.35], "N15–Hf(s)": [2.25], "N24–Hf(s)": [2.29, 2.74], "N39–Hf(s)": [2.09]}, "own_bonds_Å": {"Hf1–N6": 2.23, "C2–N6": 1.47, "N6–C7": 1.47, "Hf1–N15": 2.59, "C11–N15": 1.46, "N15–C16": 1.47, "C20–N24": 1.46, "N24–C25": 1.45, "Hf1–C29": 2.55, "Hf1–C31": 2.59, "C29–C31": 1.41, "Hf1–C33": 2.62, "C31–C33": 1.42, "Hf1–C35": 2.58, "C33–C35": 1.41, "Hf1–C37": 2.53, "C29–C37": 1.42, "C35–C37": 1.42, "Hf1–N39": 2.02}, "bader_charge_e": -1.6, "bader_charges_e": {"Hf1": 2.14, "C2": 0.29, "N6": -1.19, "C7": 0.3, "C11": 0.33, "N15": -1.19, "C16": 0.31, "C20": 0.31, "N24": -1.15, "C25": 0.34, "C29": -0.12, "C31": -0.14, "C33": -0.14, "C35": -0.14, "C37": -0.18, "N39": -1.41}, "work_function_eV": {"clean": 2.87, "with_it": 2.76}, "d_band_centre_of_the_bonded_atoms_when_clean_eV": 1.44, "largest_move_of_a_slab_atom_Å": 0.26, "wavenumbers_cm-1": "145i 44 63 68 85 90 111 116 121 130 162 167 174 181 197 206 217 222 227 237 243 251 253 266 272 276 286 294 307 309 352 354 428 444 484 492 494 529 557 585 598 603 741 765 788 794 835 838 874 885 894 905 906 1007 1011 1013 1018 1022 1053 1055 1057 1061 1066 1083 1091 1098 1106 1108 1120 1137 1179 1181 1198 1251 1352 1361 1367 1369 1375 1378 1384 1384 1390 1406 1407 1409 1420 1427 1428 1435 1439 1442 1444 1450 1463 1468 2657 2659 2737 2752 2814 2851 2859 2867 2885 2889 2893 2907 2911 2938 2992 3017 3042 3073 3131 3145 3148 3172 3176 3424", "structure_Å": "Hf1 0.00 0.00 2.62; C2 2.50 2.06 2.79; H3 2.96 2.97 2.34; H4 3.11 1.19 2.52; H5 2.55 2.19 3.88; N6 1.12 1.91 2.30; C7 0.40 3.12 2.74; H8 0.90 4.03 2.32; H9 0.45 3.24 3.84; H10 -0.65 3.08 2.43; C11 1.62 -2.99 2.80; H12 0.59 -3.27 2.54; H13 1.75 -3.07 3.90; H14 2.30 -3.78 2.38; N15 1.96 -1.66 2.29; C16 3.31 -1.37 2.79; H17 3.74 -0.48 2.29; H18 3.33 -1.17 3.88; H19 3.99 -2.22 2.60; C20 -3.60 -2.02 2.68; H21 -3.48 -2.05 3.78; H22 -3.63 -0.97 2.37; H23 -4.62 -2.47 2.51; N24 -2.54 -2.73 1.99; C25 -2.30 -3.98 2.71; H26 -1.42 -4.52 2.30; H27 -3.16 -4.68 2.67; H28 -2.09 -3.81 3.78; C29 -1.41 -0.34 4.72; H30 -2.48 -0.45 4.57; C31 -0.73 0.88 4.95; H32 -1.19 1.86 5.00; C33 0.65 0.59 5.09; H34 1.44 1.31 5.30; C35 0.82 -0.80 4.93; H36 1.76 -1.33 5.03; C37 -0.45 -1.38 4.69; H38 -0.66 -2.44 4.56; N39 -1.79 0.82 2.16; H40 -2.48 1.17 2.84; Hf(s) -2.04 0.87 0.09; Hf(s) 1.11 1.64 -0.03; Hf(s) -1.33 -2.30 0.10; Hf(s) 1.87 -1.51 0.04; N(s) -0.08 -0.34 0.24; Hf(s) -4.32 -3.04 -0.07"}}, "notes": ["Whatever has over nine atoms other than H is in a wider cell than the rest. Each energy is taken against its own cell's clean slab."], "run_times": ["a search for a fragment's poses with the learned potential PET-MAD (160 atoms): 2,202 s on 16 vCPUs (Intel Xeon).", "a search for a step's saddles with the learned potential PET-MAD (160 atoms): 1,888 s on 16 vCPUs (Intel Xeon).", "rev-vdW-DF2 search for a saddle and its ends in our DFT code, with the learned potential PET-MAD choosing the steps (160 atoms): 2,014 s on 16 vCPUs (Intel Xeon).", "rev-vdW-DF2 relaxation of a slab in our DFT code (120 atoms): 125 s on 16 vCPUs (AMD EPYC).", "a run of our DFT code that needed more memory, 2 runs (120 to 160 atoms): 229 to 1,107 s each on 16 vCPUs (AMD EPYC, Intel Xeon).", "rev-vdW-DF2 single point on a slab in our DFT code, with a search for lower electronic states, 2 runs (120 to 160 atoms): 599 to 928 s each on 32 vCPUs (AMD EPYC).", "r²SCAN+rVV10 single point on a slab in our DFT code, with a search for lower electronic states, 2 runs (120 to 160 atoms): 798 to 899 s each on 16 vCPUs (Intel Xeon).", "optB88-vdW single point on a slab in our DFT code, with a search for lower electronic states, 2 runs (120 to 160 atoms): 219 to 249 s each on 16 vCPUs (AMD EPYC).", "RPBE single point on a slab in our DFT code, with a search for lower electronic states, 2 runs (120 to 160 atoms): 162 to 204 s each on 16 vCPUs (AMD EPYC).", "rev-vdW-DF2 single point on a slab in our DFT code, with a search for lower electronic states (120 atoms): 70 s on 16 vCPUs (AMD EPYC).", "searches for saddles and their ends with a learned potential, and not DFT (160 atoms): 15 s on one shared H100.", "rev-vdW-DF2 force constants of an adsorbate by finite differences in our DFT code, 7 runs (160 atoms): 1,492 to 4,434 s each on 16 vCPUs (AMD EPYC, Intel Xeon)."]}